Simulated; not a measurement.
{"material": "amorphous Zn₀.₇Y₀.₃O₀.₇N₀.₃ on 4H-SiC", "family": "amorphous insulators on GaN and silicon carbide", "design": {"channel": "4H-SiC", "host": "Zn", "guest": "Y", "share": 0.3, "nitrogen": 0.3}, "what": "one periodic stack of amorphous Zn₀.₇Y₀.₃O₀.₇N₀.₃ and 4H-SiC(0001), with two interfaces", "formula": "Y18Zn42C120H24N22O48Si120", "method": "Quenched from the melt with the learned potential PET-MAD, and partly relaxed in r²SCAN with the channel's inner planes held. The barriers use this stack's line-up, HSE06 edges for the channel, and dielectric-dependent PBE0 edges for the vibrating glass. The channel is two mirrored halves, whose backs are capped with hydrogen and face each other across a gap.", "check_against_measurements": {"summary": "Barriers for holes were compared with 18 photoemission values from three groups, mostly of simple oxides on GaN. A change of insulator within one group's values was 0.63 eV off, against 1.03 eV for predicting no change, but among the metal oxides alone it was hardly better than predicting no change. Barriers for electrons failed the same check (1.6 eV off, no better than no change), and oxynitrides, the interface's own dipole and the other properties are unchecked.", "properties": {"barrier for holes": {"bar": "missed, with an error in a change of 0.63 eV, where 0.5 was allowed and predicting no change gives 1.03", "least_change_taken_as_resolved": "0.65 eV"}}, "failed": {"barrier for electrons": "an error in a change of 1.63 eV, against a bar of 0.50 and 1.60 for predicting no change"}}, "caveats": ["The hybrid's gaps of these glasses can miss those of real films by about 2 eV either way. Silica's is 9.9 eV against a measured 8.9 (Afanas'ev and Stesmans, 2000), and MgO's barriers on GaN are 2.3 eV for holes and 0.1 for electrons, against a measured 1.2 and 2.8 (Supardan and colleagues, 2019)."], "caution": "Some of these results are doubtful; see the notes after them.", "quench_ps": 13.8, "barriers_ev": {"electrons": -1.183, "holes": 0.728}, "r2scan_gap_at_one_k_point_ev": 1.064, "largest_force_left_ev_angstrom": 0.201, "structure_from_learned_potential": {"lattice_angstrom": [[9.228, 5.328, 0.0], [-9.228, 5.328, 0.0], [0.0, 0.0, 49.369]], "sites_fractional": [["Si", 0.0016, 0.503, 0.5585], ["Si", 0.1673, 0.8388, 0.556], ["Si", 0.9955, 0.0024, 0.5579], ["Si", 0.1742, 0.3385, 0.5545], ["Si", 0.3338, 0.6706, 0.5547], ["Si", 0.3347, 0.1667, 0.5546], ["Si", 0.502, 0.5026, 0.5534], ["Si", 0.6629, 0.831, 0.5556], ["Si", 0.5021, 0.0012, 0.5538], ["Si", 0.6653, 0.3334, 0.5559], ["Si", 0.8332, 0.6683, 0.5553], ["Si", 0.8338, 0.1698, 0.5566], ["C", 0.1652, 0.6695, 0.5435], ["C", 0.3344, 0.0014, 0.5423], ["C", 0.1665, 0.1664, 0.5434], ["C", 0.3357, 0.5043, 0.5416], ["C", 0.5008, 0.8344, 0.5419], ["C", 0.4998, 0.3333, 0.5422], ["C", 0.6681, 0.6692, 0.542], ["C", 0.8305, 0.0009, 0.5439], ["C", 0.669, 0.1696, 0.5426], ["C", 0.8337, 0.5002, 0.5437], ["C", 0.9997, 0.8376, 0.5434], ["C", 0.0029, 0.336, 0.544], ["Si", 0.1656, 0.6669, 0.5047], ["Si", 0.3331, 1.0, 0.504], ["Si", 0.1661, 0.166, 0.5045], ["Si", 0.3334, 0.5007, 0.5037], ["Si", 0.5003, 0.8334, 0.5039], ["Si", 0.5001, 0.333, 0.5039], ["Si", 0.6672, 0.6675, 0.5039], ["Si", 0.8329, 0.0001, 0.5048], ["Si", 0.6676, 0.1675, 0.5042], ["Si", 0.8337, 0.4999, 0.5049], ["Si", 0.9999, 0.8344, 0.5047], ["Si", 0.0002, 0.334, 0.5049], ["C", 0.1667, 0.5, 0.4914], ["C", 0.3333, 0.8333, 0.4914], ["C", 0.1667, 1.0, 0.4914], ["C", 0.3333, 0.3333, 0.4914], ["C", 0.5, 0.6667, 0.4914], ["C", 0.5, 0.1667, 0.4914], ["C", 0.6667, 0.5, 0.4914], ["C", 0.8333, 0.8333, 0.4914], ["C", 0.6667, 1.0, 0.4914], ["C", 0.8333, 0.3333, 0.4914], ["C", 0.0, 0.6667, 0.4914], ["C", 0.0, 0.1667, 0.4914], ["Si", 0.1667, 0.5, 0.4531], ["Si", 0.3333, 0.8333, 0.4531], ["Si", 0.1667, 1.0, 0.4531], ["Si", 0.3333, 0.3333, 0.4531], ["Si", 0.5, 0.6667, 0.4531], ["Si", 0.5, 0.1667, 0.4531], ["Si", 0.6667, 0.5, 0.4531], ["Si", 0.8333, 0.8333, 0.4531], ["Si", 0.6667, 1.0, 0.4531], ["Si", 0.8333, 0.3333, 0.4531], ["Si", 0.0, 0.6667, 0.4531], ["Si", 0.0, 0.1667, 0.4531], ["C", 0.1667, 0.6667, 0.4403], ["C", 0.3333, 0.0, 0.4403], ["C", 0.1667, 0.1667, 0.4403], ["C", 0.3333, 0.5, 0.4403], ["C", 0.5, 0.8333, 0.4403], ["C", 0.5, 0.3333, 0.4403], ["C", 0.6667, 0.6667, 0.4403], ["C", 0.8333, 0.0, 0.4403], ["C", 0.6667, 0.1667, 0.4403], ["C", 0.8333, 0.5, 0.4403], ["C", 0.0, 0.8333, 0.4403], ["C", 0.0, 0.3333, 0.4403], ["Si", 0.1667, 0.6667, 0.4021], ["Si", 0.3333, 0.0, 0.4021], ["Si", 0.1667, 0.1667, 0.4021], ["Si", 0.3333, 0.5, 0.4021], ["Si", 0.5, 0.8333, 0.4021], ["Si", 0.5, 0.3333, 0.4021], ["Si", 0.6667, 0.6667, 0.4021], ["Si", 0.8333, 0.0, 0.4021], ["Si", 0.6667, 0.1667, 0.4021], ["Si", 0.8333, 0.5, 0.4021], ["Si", 0.0, 0.8333, 0.4021], ["Si", 0.0, 0.3333, 0.4021], ["C", 1.0, 0.5, 0.3894], ["C", 0.1667, 0.8333, 0.3894], ["C", 0.0, 0.0, 0.3894], ["C", 0.1667, 0.3333, 0.3894], ["C", 0.3333, 0.6667, 0.3894], ["C", 0.3333, 0.1667, 0.3894], ["C", 0.5, 0.5, 0.3894], ["C", 0.6667, 0.8333, 0.3894], ["C", 0.5, 1.0, 0.3894], ["C", 0.6667, 0.3333, 0.3894], ["C", 0.8333, 0.6667, 0.3894], ["C", 0.8333, 0.1667, 0.3894], ["Si", 1.0, 0.5, 0.3511], ["Si", 0.1667, 0.8333, 0.3511], ["Si", 0.0, 0.0, 0.3511], ["Si", 0.1667, 0.3333, 0.3511], ["Si", 0.3333, 0.6667, 0.3511], ["Si", 0.3333, 0.1667, 0.3511], ["Si", 0.5, 0.5, 0.3511], ["Si", 0.6667, 0.8333, 0.3511], ["Si", 0.5, 1.0, 0.3511], ["Si", 0.6667, 0.3333, 0.3511], ["Si", 0.8333, 0.6667, 0.3511], ["Si", 0.8333, 0.1667, 0.3511], ["C", 0.1667, 0.6667, 0.3383], ["C", 0.3333, 0.0, 0.3383], ["C", 0.1667, 0.1667, 0.3383], ["C", 0.3333, 0.5, 0.3383], ["C", 0.5, 0.8333, 0.3383], ["C", 0.5, 0.3333, 0.3383], ["C", 0.6667, 0.6667, 0.3383], ["C", 0.8333, 0.0, 0.3383], ["C", 0.6667, 0.1667, 0.3383], ["C", 0.8333, 0.5, 0.3383], ["C", 0.0, 0.8333, 0.3383], ["C", 0.0, 0.3333, 0.3383], ["H", 0.1667, 0.6667, 0.3166], ["H", 0.3333, 0.0, 0.3166], ["H", 0.1667, 0.1667, 0.3166], ["H", 0.3333, 0.5, 0.3166], ["H", 0.5, 0.8333, 0.3166], ["H", 0.5, 0.3333, 0.3166], ["H", 0.6667, 0.6667, 0.3166], ["H", 0.8333, 0.0, 0.3166], ["H", 0.6667, 0.1667, 0.3166], ["H", 0.8333, 0.5, 0.3166], ["H", 0.0, 0.8333, 0.3166], ["H", 0.0, 0.3333, 0.3166], ["Si", 0.0046, 0.5013, 0.0007], ["Si", 0.1674, 0.8352, 0.9995], ["Si", 0.0028, 0.0025, 0.0001], ["Si", 0.1689, 0.3317, 0.9985], ["Si", 0.3332, 0.6695, 0.9996], ["Si", 0.3331, 0.1678, 0.0001], ["Si", 0.5015, 0.5021, 0.9982], ["Si", 0.666, 0.8325, 0.9999], ["Si", 0.5057, 0.005, 0.9984], ["Si", 0.6705, 0.3362, 0.9991], ["Si", 0.8367, 0.6679, 0.9997], ["Si", 0.8362, 0.17, 0.9984], ["C", 0.1682, 0.6694, 0.0132], ["C", 0.3369, 0.0018, 0.0121], ["C", 0.1682, 0.1679, 0.0133], ["C", 0.334, 0.501, 0.012], ["C", 0.5012, 0.8362, 0.0125], ["C", 0.5022, 0.3352, 0.012], ["C", 0.6684, 0.6669, 0.0125], ["C", 0.8341, 0.0017, 0.012], ["C", 0.6704, 0.17, 0.0124], ["C", 0.8358, 0.5009, 0.0128], ["C", 0.0007, 0.8354, 0.0134], ["C", 0.0029, 0.3332, 0.0126], ["Si", 0.167, 0.6675, 0.051], ["Si", 0.3338, 0.9999, 0.0504], ["Si", 0.1669, 0.1671, 0.051], ["Si", 0.3333, 0.4999, 0.0503], ["Si", 0.5001, 0.834, 0.0506], ["Si", 0.5005, 0.3339, 0.0504], ["Si", 0.6669, 0.6666, 0.0506], ["Si", 0.8334, 0.0004, 0.0504], ["Si", 0.6674, 0.1672, 0.0504], ["Si", 0.8334, 0.4999, 0.0508], ["Si", 0.0004, 0.8337, 0.051], ["Si", 0.0005, 0.3329, 0.0506], ["C", 0.1667, 0.5, 0.0636], ["C", 0.3333, 0.8333, 0.0636], ["C", 0.1667, 1.0, 0.0636], ["C", 0.3333, 0.3333, 0.0636], ["C", 0.5, 0.6667, 0.0636], ["C", 0.5, 0.1667, 0.0636], ["C", 0.6667, 0.5, 0.0636], ["C", 0.8333, 0.8333, 0.0636], ["C", 0.6667, 1.0, 0.0636], ["C", 0.8333, 0.3333, 0.0636], ["C", 0.0, 0.6667, 0.0636], ["C", 0.0, 0.1667, 0.0636], ["Si", 0.1667, 0.5, 0.102], ["Si", 0.3333, 0.8333, 0.102], ["Si", 0.1667, 1.0, 0.102], ["Si", 0.3333, 0.3333, 0.102], ["Si", 0.5, 0.6667, 0.102], ["Si", 0.5, 0.1667, 0.102], ["Si", 0.6667, 0.5, 0.102], ["Si", 0.8333, 0.8333, 0.102], ["Si", 0.6667, 1.0, 0.102], ["Si", 0.8333, 0.3333, 0.102], ["Si", 0.0, 0.6667, 0.102], ["Si", 0.0, 0.1667, 0.102], ["C", 0.1667, 0.6667, 0.1148], ["C", 0.3333, 0.0, 0.1148], ["C", 0.1667, 0.1667, 0.1148], ["C", 0.3333, 0.5, 0.1148], ["C", 0.5, 0.8333, 0.1148], ["C", 0.5, 0.3333, 0.1148], ["C", 0.6667, 0.6667, 0.1148], ["C", 0.8333, 0.0, 0.1148], ["C", 0.6667, 0.1667, 0.1148], ["C", 0.8333, 0.5, 0.1148], ["C", 0.0, 0.8333, 0.1148], ["C", 0.0, 0.3333, 0.1148], ["Si", 0.1667, 0.6667, 0.153], ["Si", 0.3333, 0.0, 0.153], ["Si", 0.1667, 0.1667, 0.153], ["Si", 0.3333, 0.5, 0.153], ["Si", 0.5, 0.8333, 0.153], ["Si", 0.5, 0.3333, 0.153], ["Si", 0.6667, 0.6667, 0.153], ["Si", 0.8333, 0.0, 0.153], ["Si", 0.6667, 0.1667, 0.153], ["Si", 0.8333, 0.5, 0.153], ["Si", 0.0, 0.8333, 0.153], ["Si", 0.0, 0.3333, 0.153], ["C", 1.0, 0.5, 0.1656], ["C", 0.1667, 0.8333, 0.1656], ["C", 0.0, 0.0, 0.1656], ["C", 0.1667, 0.3333, 0.1656], ["C", 0.3333, 0.6667, 0.1656], ["C", 0.3333, 0.1667, 0.1656], ["C", 0.5, 0.5, 0.1656], ["C", 0.6667, 0.8333, 0.1656], ["C", 0.5, 1.0, 0.1656], ["C", 0.6667, 0.3333, 0.1656], ["C", 0.8333, 0.6667, 0.1656], ["C", 0.8333, 0.1667, 0.1656], ["Si", 1.0, 0.5, 0.204], ["Si", 0.1667, 0.8333, 0.204], ["Si", 0.0, 0.0, 0.204], ["Si", 0.1667, 0.3333, 0.204], ["Si", 0.3333, 0.6667, 0.204], ["Si", 0.3333, 0.1667, 0.204], ["Si", 0.5, 0.5, 0.204], ["Si", 0.6667, 0.8333, 0.204], ["Si", 0.5, 1.0, 0.204], ["Si", 0.6667, 0.3333, 0.204], ["Si", 0.8333, 0.6667, 0.204], ["Si", 0.8333, 0.1667, 0.204], ["C", 0.1667, 0.6667, 0.2168], ["C", 0.3333, 0.0, 0.2168], ["C", 0.1667, 0.1667, 0.2168], ["C", 0.3333, 0.5, 0.2168], ["C", 0.5, 0.8333, 0.2168], ["C", 0.5, 0.3333, 0.2168], ["C", 0.6667, 0.6667, 0.2168], ["C", 0.8333, 0.0, 0.2168], ["C", 0.6667, 0.1667, 0.2168], ["C", 0.8333, 0.5, 0.2168], ["C", 0.0, 0.8333, 0.2168], ["C", 0.0, 0.3333, 0.2168], ["H", 0.1667, 0.6667, 0.2385], ["H", 0.3333, 0.0, 0.2385], ["H", 0.1667, 0.1667, 0.2385], ["H", 0.3333, 0.5, 0.2385], ["H", 0.5, 0.8333, 0.2385], ["H", 0.5, 0.3333, 0.2385], ["H", 0.6667, 0.6667, 0.2385], ["H", 0.8333, 0.0, 0.2385], ["H", 0.6667, 0.1667, 0.2385], ["H", 0.8333, 0.5, 0.2385], ["H", 0.0, 0.8333, 0.2385], ["H", 0.0, 0.3333, 0.2385], ["Zn", 0.7189, 0.117, 0.7904], ["Zn", 0.9772, 0.2504, 0.7215], ["Zn", 0.8256, 0.3499, 0.6106], ["Zn", 0.4443, 0.5003, 0.6634], ["Y", 0.1614, 0.6886, 0.7245], ["Y", 0.171, 0.1321, 0.9339], ["O", 0.6789, 0.2862, 0.7882], ["N", 0.6844, 0.9193, 0.7881], ["O", 0.8761, 0.2026, 0.7587], ["Y", 0.4572, 0.638, 0.9366], ["Zn", 0.8631, 0.005, 0.765], ["O", 0.4386, 0.6259, 0.6364], ["O", 0.6567, 0.8269, 0.967], ["O", 0.1685, 0.8555, 0.5894], ["O", 0.6916, 0.5753, 0.8083], ["N", 0.3092, 0.6955, 0.7669], ["O", 0.1307, 0.2023, 0.7019], ["Zn", 0.0283, 0.2031, 0.6082], ["O", 0.5025, 0.5122, 0.9657], ["Zn", 0.496, 0.235, 0.8823], ["Y", 0.0865, 0.3096, 0.8115], ["Zn", 0.3072, 0.761, 0.6692], ["Zn", 0.2194, 0.1882, 0.7756], ["Y", 0.8399, 0.6791, 0.7305], ["O", 0.3284, 0.1655, 0.9673], ["N", 0.5162, 0.7044, 0.847], ["N", 0.0044, 0.5056, 0.5937], ["Zn", 0.5537, 0.0915, 0.8361], ["Zn", 0.2017, 0.8873, 0.86], ["O", 0.765, 0.1704, 0.8301], ["Zn", 0.0869, 0.8905, 0.7614], ["N", 0.5506, 0.2665, 0.8466], ["O", 0.1853, 0.053, 0.6479], ["N", 0.0091, 0.6785, 0.758], ["Y", 0.2093, 0.7071, 0.9287], ["N", 0.3383, 0.3692, 0.7557], ["Zn", 0.3539, 0.2212, 0.8348], ["O", 0.0129, 0.0006, 0.9673], ["O", 0.829, 0.6701, 0.5885], ["Zn", 0.4839, 0.8263, 0.7839], ["Y", 0.4806, 0.8473, 0.6178], ["O", 0.2004, 0.3509, 0.5882], ["Zn", 0.3028, 0.3554, 0.7178], ["Zn", 0.0759, 0.0087, 0.7141], ["Y", 0.6196, 0.044, 0.6778], ["O", 0.2374, 0.5235, 0.9202], ["O", 0.5035, 0.9988, 0.5868], ["Y", 0.5446, 0.3981, 0.7827], ["O", 0.9499, 0.6241, 0.7007], ["O", 0.507, 0.5026, 0.5862], ["N", 0.2051, 0.0151, 0.8352], ["O", 0.6828, 0.4552, 0.7439], ["O", 0.829, 0.6537, 0.644], ["O", 0.2078, 0.932, 0.7066], ["O", 0.6751, 0.3414, 0.9657], ["Zn", 0.9147, 0.2799, 0.6619], ["Zn", 0.4301, 0.5226, 0.8319], ["O", 0.1988, 0.7018, 0.6396], ["Zn", 0.3137, 0.5271, 0.7611], ["O", 0.8401, 0.1738, 0.9653], ["O", 0.4678, 0.0438, 0.6435], ["O", 0.0609, 0.9079, 0.9189], ["O", 0.4476, 0.8345, 0.9221], ["Y", 0.0057, 0.6913, 0.6163], ["Y", 0.1995, 0.5163, 0.6183], ["O", 0.0701, 0.4579, 0.7301], ["N", 0.9346, 0.9126, 0.741], ["O", 0.9786, 0.1561, 0.9134], ["Y", 0.6918, 0.9969, 0.9351], ["Zn", 0.5009, 0.1864, 0.9476], ["N", 0.3333, 0.3571, 0.8122], ["Zn", 0.5024, 0.1496, 0.6087], ["O", 0.0121, 0.5018, 0.9681], ["Y", 0.7242, 0.7933, 0.8201], ["O", 0.9171, 0.3992, 0.8627], ["Zn", 0.0343, 0.0326, 0.8388], ["N", 0.4869, 0.5118, 0.7008], ["Y", 0.7881, 0.3954, 0.8286], ["Y", 0.6555, 0.6322, 0.6179], ["Zn", 0.1278, 0.6398, 0.7839], ["Zn", 0.3709, 0.0774, 0.7303], ["Zn", 0.0524, 0.8376, 0.9565], ["O", 0.835, 0.1736, 0.5906], ["Zn", 0.0502, 0.5649, 0.8794], ["Zn", 0.5782, 0.2875, 0.6588], ["N", 0.9896, 0.0134, 0.5934], ["O", 0.6536, 0.3209, 0.5895], ["Zn", 0.4568, 0.9973, 0.9042], ["O", 0.6656, 0.0822, 0.8959], ["N", 0.8546, 0.671, 0.9653], ["N", 0.7792, 0.341, 0.6503], ["N", 0.4947, 0.1858, 0.6969], ["Zn", 0.8554, 0.5268, 0.6691], ["O", 0.417, 0.9091, 0.8207], ["O", 0.8295, 0.1659, 0.6944], ["Zn", 0.1312, 0.1848, 0.6622], ["O", 0.4944, 0.3892, 0.6388], ["Zn", 0.2982, 0.9827, 0.8032], ["O", 0.6847, 0.9536, 0.6416], ["O", 0.6494, 0.8184, 0.5897], ["O", 0.3391, 0.6769, 0.5876], ["O", 0.0708, 0.2291, 0.85], ["Zn", 0.5574, 0.3745, 0.7126], ["Zn", 0.158, 0.017, 0.6095], ["N", 0.4259, 0.8194, 0.6984], ["N", 0.4004, 0.1418, 0.9131], ["Zn", 0.4761, 0.6799, 0.704], ["Zn", 0.6452, 0.7771, 0.8772], ["N", 0.0815, 0.3054, 0.6428], ["O", 0.989, 0.4583, 0.8001], ["N", 0.2253, 0.7495, 0.878], ["O", 0.1637, 0.315, 0.9657], ["O", 0.521, 0.0235, 0.9657], ["O", 0.3263, 0.6764, 0.9671], ["Zn", 0.8056, 0.9783, 0.611], ["Y", 0.0278, 0.3537, 0.9369], ["Zn", 0.8482, 0.5064, 0.9474], ["Zn", 0.3714, 0.7567, 0.8534], ["Zn", 0.9107, 0.9029, 0.8961], ["Zn", 0.765, 0.7397, 0.9433], ["O", 0.339, 0.1641, 0.5891], ["O", 0.0313, 0.101, 0.7949], ["Zn", 0.3194, 0.051, 0.6734], ["Zn", 0.3695, 0.3402, 0.6071], ["Y", 0.8692, 0.4043, 0.7586], ["N", 0.2906, 0.0495, 0.7673], ["Y", 0.8687, 0.1659, 0.8708], ["N", 0.698, 0.7955, 0.914], ["N", 0.8488, 0.9165, 0.859], ["O", 0.9759, 0.5256, 0.9177]]}, "structure_after_r2scan": {"lattice_angstrom": [[9.228, 5.328, 0.0], [-9.228, 5.328, 0.0], [0.0, 0.0, 49.369]], "sites_fractional": [["Si", 0.9995, 0.5008, 0.5579], ["Si", 0.1661, 0.8372, 0.5553], ["Si", 0.992, 0.9998, 0.5575], ["Si", 0.1722, 0.3362, 0.5549], ["Si", 0.331, 0.6677, 0.5547], ["Si", 0.3336, 0.1654, 0.5541], ["Si", 0.5006, 0.5008, 0.5535], ["Si", 0.6597, 0.8278, 0.5556], ["Si", 0.5001, 0.998, 0.554], ["Si", 0.6629, 0.3311, 0.5556], ["Si", 0.8305, 0.6661, 0.5552], ["Si", 0.8312, 0.1671, 0.5561], ["C", 0.1636, 0.6678, 0.5431], ["C", 0.3336, 0.0002, 0.5421], ["C", 0.1645, 0.1647, 0.5434], ["C", 0.3338, 0.5019, 0.5419], ["C", 0.4981, 0.8315, 0.5419], ["C", 0.4984, 0.3322, 0.542], ["C", 0.6662, 0.6671, 0.5419], ["C", 0.8275, 0.9983, 0.5435], ["C", 0.6665, 0.1671, 0.5425], ["C", 0.8317, 0.4985, 0.5435], ["C", 0.9976, 0.8353, 0.5433], ["C", 0.0013, 0.3338, 0.5439], ["Si", 0.1654, 0.6665, 0.5046], ["Si", 0.3332, 0.9998, 0.5039], ["Si", 0.1658, 0.1657, 0.5045], ["Si", 0.3332, 0.5004, 0.5039], ["Si", 0.4999, 0.8329, 0.5039], ["Si", 0.4999, 0.3329, 0.5039], ["Si", 0.6668, 0.6671, 0.504], ["Si", 0.8322, 0.9994, 0.5047], ["Si", 0.6671, 0.1669, 0.5042], ["Si", 0.8333, 0.4995, 0.5048], ["Si", 0.9994, 0.8339, 0.5047], ["Si", 0.0002, 0.3337, 0.5049], ["C", 0.1667, 0.5, 0.4914], ["C", 0.3333, 0.8333, 0.4914], ["C", 0.1667, 1.0, 0.4914], ["C", 0.3333, 0.3333, 0.4914], ["C", 0.5, 0.6667, 0.4914], ["C", 0.5, 0.1667, 0.4914], ["C", 0.6667, 0.5, 0.4914], ["C", 0.8333, 0.8333, 0.4914], ["C", 0.6667, 1.0, 0.4914], ["C", 0.8333, 0.3333, 0.4914], ["C", 0.0, 0.6667, 0.4914], ["C", 0.0, 0.1667, 0.4914], ["Si", 0.1667, 0.5, 0.4531], ["Si", 0.3333, 0.8333, 0.4531], ["Si", 0.1667, 1.0, 0.4531], ["Si", 0.3333, 0.3333, 0.4531], ["Si", 0.5, 0.6667, 0.4531], ["Si", 0.5, 0.1667, 0.4531], ["Si", 0.6667, 0.5, 0.4531], ["Si", 0.8333, 0.8333, 0.4531], ["Si", 0.6667, 1.0, 0.4531], ["Si", 0.8333, 0.3333, 0.4531], ["Si", 0.0, 0.6667, 0.4531], ["Si", 0.0, 0.1667, 0.4531], ["C", 0.1667, 0.6667, 0.4403], ["C", 0.3333, 0.0, 0.4403], ["C", 0.1667, 0.1667, 0.4403], ["C", 0.3333, 0.5, 0.4403], ["C", 0.5, 0.8333, 0.4403], ["C", 0.5, 0.3333, 0.4403], ["C", 0.6667, 0.6667, 0.4403], ["C", 0.8333, 0.0, 0.4403], ["C", 0.6667, 0.1667, 0.4403], ["C", 0.8333, 0.5, 0.4403], ["C", 0.0, 0.8333, 0.4403], ["C", 0.0, 0.3333, 0.4403], ["Si", 0.1667, 0.6667, 0.4021], ["Si", 0.3333, 0.0, 0.4021], ["Si", 0.1667, 0.1667, 0.4021], ["Si", 0.3333, 0.5, 0.4021], ["Si", 0.5, 0.8333, 0.4021], ["Si", 0.5, 0.3333, 0.4021], ["Si", 0.6667, 0.6667, 0.4021], ["Si", 0.8333, 0.0, 0.4021], ["Si", 0.6667, 0.1667, 0.4021], ["Si", 0.8333, 0.5, 0.4021], ["Si", 0.0, 0.8333, 0.4021], ["Si", 0.0, 0.3333, 0.4021], ["C", 1.0, 0.5, 0.3894], ["C", 0.1667, 0.8333, 0.3894], ["C", 0.0, 0.0, 0.3894], ["C", 0.1667, 0.3333, 0.3894], ["C", 0.3333, 0.6667, 0.3894], ["C", 0.3333, 0.1667, 0.3894], ["C", 0.5, 0.5, 0.3894], ["C", 0.6667, 0.8333, 0.3894], ["C", 0.5, 1.0, 0.3894], ["C", 0.6667, 0.3333, 0.3894], ["C", 0.8333, 0.6667, 0.3894], ["C", 0.8333, 0.1667, 0.3894], ["Si", 1.0, 0.5, 0.3511], ["Si", 0.1667, 0.8333, 0.3511], ["Si", 0.0, 0.0, 0.3511], ["Si", 0.1667, 0.3333, 0.3511], ["Si", 0.3333, 0.6667, 0.3511], ["Si", 0.3333, 0.1667, 0.3511], ["Si", 0.5, 0.5, 0.3511], ["Si", 0.6667, 0.8333, 0.3511], ["Si", 0.5, 1.0, 0.3511], ["Si", 0.6667, 0.3333, 0.3511], ["Si", 0.8333, 0.6667, 0.3511], ["Si", 0.8333, 0.1667, 0.3511], ["C", 0.1667, 0.6667, 0.3383], ["C", 0.3333, 0.0, 0.3383], ["C", 0.1667, 0.1667, 0.3383], ["C", 0.3333, 0.5, 0.3383], ["C", 0.5, 0.8333, 0.3383], ["C", 0.5, 0.3333, 0.3383], ["C", 0.6667, 0.6667, 0.3383], ["C", 0.8333, 0.0, 0.3383], ["C", 0.6667, 0.1667, 0.3383], ["C", 0.8333, 0.5, 0.3383], ["C", 0.0, 0.8333, 0.3383], ["C", 0.0, 0.3333, 0.3383], ["H", 0.1667, 0.6667, 0.3166], ["H", 0.3333, 0.0, 0.3166], ["H", 0.1667, 0.1667, 0.3166], ["H", 0.3333, 0.5, 0.3166], ["H", 0.5, 0.8333, 0.3166], ["H", 0.5, 0.3333, 0.3166], ["H", 0.6667, 0.6667, 0.3166], ["H", 0.8333, 0.0, 0.3166], ["H", 0.6667, 0.1667, 0.3166], ["H", 0.8333, 0.5, 0.3166], ["H", 0.0, 0.8333, 0.3166], ["H", 0.0, 0.3333, 0.3166], ["Si", 0.0003, 0.4972, 0.0006], ["Si", 0.1682, 0.8338, 0.0076], ["Si", 0.0014, 0.0032, 0.999], ["Si", 0.1691, 0.3327, 0.9981], ["Si", 0.333, 0.6707, 0.9995], ["Si", 0.3309, 0.1672, 0.9999], ["Si", 0.5007, 0.503, 0.998], ["Si", 0.665, 0.8322, 0.9995], ["Si", 0.505, 0.0027, 0.9978], ["Si", 0.6679, 0.3338, 0.9992], ["Si", 0.8346, 0.6626, 0.0001], ["Si", 0.8362, 0.1697, 0.9985], ["C", 0.1656, 0.6659, 0.0135], ["C", 0.3363, 0.0017, 0.0123], ["C", 0.1663, 0.1668, 0.0126], ["C", 0.3338, 0.5018, 0.0114], ["C", 0.5006, 0.8354, 0.0123], ["C", 0.4998, 0.3344, 0.0115], ["C", 0.6684, 0.6665, 0.0122], ["C", 0.8337, 0.0005, 0.0116], ["C", 0.6688, 0.1681, 0.012], ["C", 0.8339, 0.498, 0.0131], ["C", 0.0001, 0.8347, 0.0124], ["C", 0.0033, 0.3327, 0.0124], ["Si", 0.1665, 0.6658, 0.0519], ["Si", 0.3348, 0.0007, 0.0515], ["Si", 0.1662, 0.1673, 0.0507], ["Si", 0.3337, 0.5, 0.0501], ["Si", 0.5007, 0.8341, 0.0505], ["Si", 0.5, 0.3342, 0.0503], ["Si", 0.6662, 0.6659, 0.0505], ["Si", 0.8334, 0.0006, 0.0503], ["Si", 0.6676, 0.1668, 0.0503], ["Si", 0.8325, 0.4986, 0.051], ["Si", 0.9992, 0.8337, 0.0516], ["Si", 0.0002, 0.3324, 0.0505], ["C", 0.1667, 0.5, 0.0636], ["C", 0.3333, 0.8333, 0.0636], ["C", 0.1667, 1.0, 0.0636], ["C", 0.3333, 0.3333, 0.0636], ["C", 0.5, 0.6667, 0.0636], ["C", 0.5, 0.1667, 0.0636], ["C", 0.6667, 0.5, 0.0636], ["C", 0.8333, 0.8333, 0.0636], ["C", 0.6667, 1.0, 0.0636], ["C", 0.8333, 0.3333, 0.0636], ["C", 0.0, 0.6667, 0.0636], ["C", 0.0, 0.1667, 0.0636], ["Si", 0.1667, 0.5, 0.102], ["Si", 0.3333, 0.8333, 0.102], ["Si", 0.1667, 1.0, 0.102], ["Si", 0.3333, 0.3333, 0.102], ["Si", 0.5, 0.6667, 0.102], ["Si", 0.5, 0.1667, 0.102], ["Si", 0.6667, 0.5, 0.102], ["Si", 0.8333, 0.8333, 0.102], ["Si", 0.6667, 1.0, 0.102], ["Si", 0.8333, 0.3333, 0.102], ["Si", 0.0, 0.6667, 0.102], ["Si", 0.0, 0.1667, 0.102], ["C", 0.1667, 0.6667, 0.1148], ["C", 0.3333, 0.0, 0.1148], ["C", 0.1667, 0.1667, 0.1148], ["C", 0.3333, 0.5, 0.1148], ["C", 0.5, 0.8333, 0.1148], ["C", 0.5, 0.3333, 0.1148], ["C", 0.6667, 0.6667, 0.1148], ["C", 0.8333, 0.0, 0.1148], ["C", 0.6667, 0.1667, 0.1148], ["C", 0.8333, 0.5, 0.1148], ["C", 0.0, 0.8333, 0.1148], ["C", 0.0, 0.3333, 0.1148], ["Si", 0.1667, 0.6667, 0.153], ["Si", 0.3333, 0.0, 0.153], ["Si", 0.1667, 0.1667, 0.153], ["Si", 0.3333, 0.5, 0.153], ["Si", 0.5, 0.8333, 0.153], ["Si", 0.5, 0.3333, 0.153], ["Si", 0.6667, 0.6667, 0.153], ["Si", 0.8333, 0.0, 0.153], ["Si", 0.6667, 0.1667, 0.153], ["Si", 0.8333, 0.5, 0.153], ["Si", 0.0, 0.8333, 0.153], ["Si", 0.0, 0.3333, 0.153], ["C", 1.0, 0.5, 0.1656], ["C", 0.1667, 0.8333, 0.1656], ["C", 0.0, 0.0, 0.1656], ["C", 0.1667, 0.3333, 0.1656], ["C", 0.3333, 0.6667, 0.1656], ["C", 0.3333, 0.1667, 0.1656], ["C", 0.5, 0.5, 0.1656], ["C", 0.6667, 0.8333, 0.1656], ["C", 0.5, 1.0, 0.1656], ["C", 0.6667, 0.3333, 0.1656], ["C", 0.8333, 0.6667, 0.1656], ["C", 0.8333, 0.1667, 0.1656], ["Si", 1.0, 0.5, 0.204], ["Si", 0.1667, 0.8333, 0.204], ["Si", 0.0, 0.0, 0.204], ["Si", 0.1667, 0.3333, 0.204], ["Si", 0.3333, 0.6667, 0.204], ["Si", 0.3333, 0.1667, 0.204], ["Si", 0.5, 0.5, 0.204], ["Si", 0.6667, 0.8333, 0.204], ["Si", 0.5, 1.0, 0.204], ["Si", 0.6667, 0.3333, 0.204], ["Si", 0.8333, 0.6667, 0.204], ["Si", 0.8333, 0.1667, 0.204], ["C", 0.1667, 0.6667, 0.2168], ["C", 0.3333, 0.0, 0.2168], ["C", 0.1667, 0.1667, 0.2168], ["C", 0.3333, 0.5, 0.2168], ["C", 0.5, 0.8333, 0.2168], ["C", 0.5, 0.3333, 0.2168], ["C", 0.6667, 0.6667, 0.2168], ["C", 0.8333, 0.0, 0.2168], ["C", 0.6667, 0.1667, 0.2168], ["C", 0.8333, 0.5, 0.2168], ["C", 0.0, 0.8333, 0.2168], ["C", 0.0, 0.3333, 0.2168], ["H", 0.1667, 0.6667, 0.2385], ["H", 0.3333, 0.0, 0.2385], ["H", 0.1667, 0.1667, 0.2385], ["H", 0.3333, 0.5, 0.2385], ["H", 0.5, 0.8333, 0.2385], ["H", 0.5, 0.3333, 0.2385], ["H", 0.6667, 0.6667, 0.2385], ["H", 0.8333, 0.0, 0.2385], ["H", 0.6667, 0.1667, 0.2385], ["H", 0.8333, 0.5, 0.2385], ["H", 0.0, 0.8333, 0.2385], ["H", 0.0, 0.3333, 0.2385], ["Zn", 0.707, 0.0581, 0.7906], ["Zn", 0.9447, 0.1762, 0.7218], ["Zn", 0.8243, 0.3438, 0.6095], ["Zn", 0.423, 0.4827, 0.6628], ["Y", 0.1695, 0.6192, 0.7258], ["Y", 0.1813, 0.1307, 0.9329], ["O", 0.6627, 0.2322, 0.786], ["N", 0.6792, 0.8619, 0.788], ["O", 0.8623, 0.1488, 0.7597], ["Y", 0.4351, 0.6501, 0.936], ["Zn", 0.8521, 0.9368, 0.7633], ["O", 0.4302, 0.6121, 0.6351], ["O", 0.6558, 0.8243, 0.9664], ["O", 0.1674, 0.8538, 0.5887], ["O", 0.697, 0.5216, 0.8088], ["N", 0.3011, 0.6215, 0.769], ["O", 0.1021, 0.1564, 0.7028], ["Zn", 0.0252, 0.1953, 0.6088], ["O", 0.5048, 0.5195, 0.9647], ["Zn", 0.4749, 0.206, 0.8779], ["Y", 0.0644, 0.2493, 0.8032], ["Zn", 0.2461, 0.7856, 0.6733], ["Zn", 0.2172, 0.1279, 0.7643], ["Y", 0.8433, 0.6202, 0.7252], ["O", 0.3232, 0.1559, 0.9671], ["N", 0.5041, 0.6621, 0.8477], ["N", 0.0021, 0.5036, 0.5931], ["Zn", 0.5222, 0.0476, 0.8331], ["Zn", 0.1863, 0.8437, 0.8505], ["O", 0.7305, 0.1146, 0.83], ["Zn", 0.0733, 0.8263, 0.7569], ["N", 0.5205, 0.2254, 0.8416], ["O", 0.189, 0.0763, 0.644], ["N", 0.0045, 0.6147, 0.7553], ["Y", 0.1918, 0.7205, 0.9161], ["N", 0.3567, 0.3175, 0.7496], ["Zn", 0.3277, 0.1864, 0.828], ["O", 0.007, 0.9994, 0.9654], ["O", 0.8254, 0.6671, 0.5884], ["Zn", 0.4757, 0.7675, 0.784], ["Y", 0.4582, 0.8343, 0.619], ["O", 0.1964, 0.3463, 0.5888], ["Zn", 0.248, 0.3541, 0.7189], ["Zn", 0.0581, 0.9602, 0.7098], ["Y", 0.5979, 0.0276, 0.6766], ["O", 0.2274, 0.5279, 0.9171], ["O", 0.5013, 0.9919, 0.5869], ["Y", 0.5455, 0.3542, 0.7807], ["O", 0.9822, 0.5862, 0.6974], ["O", 0.5065, 0.4996, 0.5864], ["N", 0.1903, 0.9778, 0.8273], ["O", 0.6794, 0.4169, 0.7427], ["O", 0.8308, 0.6448, 0.6448], ["O", 0.1954, 0.9133, 0.6941], ["O", 0.6717, 0.3409, 0.9658], ["Zn", 0.9008, 0.2624, 0.6632], ["Zn", 0.3999, 0.4817, 0.8325], ["O", 0.1965, 0.7023, 0.6389], ["Zn", 0.3343, 0.4622, 0.7692], ["O", 0.8466, 0.1753, 0.9654], ["O", 0.4538, 0.0314, 0.6419], ["O", 0.0784, 0.8925, 0.9156], ["O", 0.424, 0.8229, 0.9153], ["Y", 0.0047, 0.6899, 0.615], ["Y", 0.192, 0.5109, 0.619], ["O", 0.0828, 0.3905, 0.7288], ["N", 0.919, 0.8481, 0.7368], ["O", 0.99, 0.148, 0.9147], ["Y", 0.7635, 0.9992, 0.935], ["Zn", 0.5021, 0.1855, 0.9481], ["N", 0.3224, 0.3424, 0.8063], ["Zn", 0.503, 0.1458, 0.6082], ["O", 0.0062, 0.4956, 0.9679], ["Y", 0.7105, 0.732, 0.8208], ["O", 0.8847, 0.3491, 0.8618], ["Zn", 0.0195, 0.9829, 0.8377], ["N", 0.4392, 0.4921, 0.7007], ["Y", 0.7682, 0.3512, 0.8264], ["Y", 0.6519, 0.6291, 0.6184], ["Zn", 0.1185, 0.5817, 0.7839], ["Zn", 0.3631, 0.0102, 0.722], ["Zn", 0.9769, 0.822, 0.9479], ["O", 0.8315, 0.1697, 0.5901], ["Zn", 0.0179, 0.5198, 0.8762], ["Zn", 0.585, 0.2946, 0.6606], ["N", 0.9806, 0.0078, 0.5929], ["O", 0.6513, 0.3181, 0.5891], ["Zn", 0.4977, 0.0213, 0.9096], ["O", 0.694, 0.0737, 0.9009], ["N", 0.8468, 0.6576, 0.9656], ["N", 0.7701, 0.3227, 0.6484], ["N", 0.4847, 0.1787, 0.6948], ["Zn", 0.8685, 0.5118, 0.6656], ["O", 0.3975, 0.8618, 0.8174], ["O", 0.8051, 0.1472, 0.6952], ["Zn", 0.1153, 0.1795, 0.6636], ["O", 0.4985, 0.3895, 0.6391], ["Zn", 0.2854, 0.9346, 0.7963], ["O", 0.6687, 0.9407, 0.6414], ["O", 0.6438, 0.8116, 0.5894], ["O", 0.3301, 0.6702, 0.5875], ["O", 0.0451, 0.1782, 0.8431], ["Zn", 0.4889, 0.3365, 0.7173], ["Zn", 0.1542, 0.0168, 0.607], ["N", 0.3985, 0.8137, 0.6994], ["N", 0.4079, 0.145, 0.9123], ["Zn", 0.4527, 0.6734, 0.7006], ["Zn", 0.629, 0.7303, 0.8785], ["N", 0.069, 0.2995, 0.6432], ["O", 0.9655, 0.3991, 0.7984], ["N", 0.19, 0.7002, 0.8699], ["O", 0.17, 0.3191, 0.9649], ["O", 0.51, 0.0175, 0.9652], ["O", 0.317, 0.6803, 0.9673], ["Zn", 0.7914, 0.9768, 0.61], ["Y", 0.0336, 0.36, 0.9365], ["Zn", 0.8452, 0.4944, 0.9471], ["Zn", 0.3558, 0.7137, 0.8512], ["Zn", 0.9012, 0.8477, 0.8938], ["Zn", 0.6909, 0.6574, 0.9468], ["O", 0.3396, 0.1636, 0.5885], ["O", 0.0397, 0.0581, 0.7848], ["Zn", 0.3248, 0.077, 0.668], ["Zn", 0.37, 0.3372, 0.6074], ["Y", 0.8483, 0.3474, 0.7574], ["N", 0.2782, 0.9806, 0.7589], ["Y", 0.8557, 0.1306, 0.8678], ["N", 0.7045, 0.7633, 0.9142], ["N", 0.8386, 0.8649, 0.8577], ["O", 0.9633, 0.5177, 0.9155]]}, "definitions": "The barrier for holes is the channel's valence edge less the insulator's, and that for electrons is the insulator's conduction edge less the channel's. By our own rule, the glass's valence edge passes over one filled level for every 20 anions, which in oxides usually puts it 0.2 to 0.7 eV under the highest, and with nitrogen can put it further. Its conduction edge passes over up to as many empty levels that are spread over fewer than ten atoms.", "notes_on_the_results": {"known_limit": "Against 12 measured cases on GaN and SiC, ten of this method's conduction edges were within about 0.8 eV, as often high as low. MgO's was about 3 eV too low, and that of an oxide of Al and Ti 1.5 eV too high. So a change in the barrier for electrons between insulators was no better than predicting none. "}, "run_times": ["r²SCAN and HSE06 on the channel's crystal (8 atoms): 8 s on 16 vCPUs (Intel Xeon).", "melt, quench and vibrations of the glass with PET-MAD, 6 runs (126 atoms): 3,114 to 3,399 s each on 4 vCPUs (AMD EPYC).", "r²SCAN relaxation of the glass in the DFT code, 6 runs (126 atoms): 199 to 712 s each on 16 vCPUs (AMD EPYC, Intel Xeon).", "levels of the glass in the DFT code, once with HSE06 and twice with dielectric-dependent PBE0, 6 runs (126 atoms): 423 to 978 s each on 16 vCPUs (AMD EPYC, Intel Xeon).", "melt and quench of the insulator on the channel with PET-MAD, 10 runs (298 atoms): 937 to 2,145 s each on 16 vCPUs (AMD EPYC).", "r²SCAN relaxation of the stack in the DFT code, 10 runs (394 atoms): 238 to 745 s each on 16 vCPUs (AMD EPYC, Intel Xeon)."]}